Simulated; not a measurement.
{"formula": "TiTa2Rh5", "space_group": "Pbam", "property": "electric field gradients and quadrupole couplings", "method": {"name": "r²SCAN", "program": "dft", "known_error": "In our tests on 74 crystals, 83 quadrupole couplings of various elements lay typically 10% from the measured ones, and within 25% four times in five, though small ones can be far off."}, "notes": ["The gradients are for atoms at rest. Vzz is the tensor's principal value of largest size. A coupling is the size of eQVzz/h, for the isotope's tabulated quadrupole moment Q (Stone, IAEA, INDC(NDS)-0833, 2021). A site's number counts its element's sites in the structure's order.", "Spin–orbit coupling is left out, which can move the gradients at and beside Ta. In our tests it moved some heavy elements' by next to nothing, and Bi's in Bi₂Se₃ by over half."], "caution": "Some of these results are doubtful; see the notes after them.", "values": {"sites": {"Ti": {"Vzz_1e21_V_per_m2": 2.56, "asymmetry": 0.58, "Vzz_axis": "along a (towards a neighbouring Rh)", "isotope": "49Ti", "quadrupole_coupling_size_MHz": 15.3, "highest_NQR_line_MHz": 3.16}, "Ta": {"Vzz_1e21_V_per_m2": -3.28, "asymmetry": 0.14, "isotope": "181Ta", "quadrupole_coupling_size_MHz": 251, "highest_NQR_line_MHz": 53.7}, "Rh1": {"Vzz_1e21_V_per_m2": -5.31, "asymmetry": 0.03}, "Rh2": {"Vzz_1e21_V_per_m2": -5.8, "asymmetry": 0.86}, "Rh3": {"Vzz_1e21_V_per_m2": 1.68, "asymmetry": 0.56}}}, "structure": {"cell": {"a": 5.439, "b": 10.672, "c": 4.117}, "sites": [["Ti", "2a", 0, 0, 0], ["Ta", "4h", 0.1698, 0.3551, 0.5], ["Rh", "2c", 0, 0.5, 0], ["Rh", "4g", 0.0856, 0.7599, 0], ["Rh", "4h", 0.1861, 0.1051, 0.5]], "relaxed_in": "r²SCAN", "starting_structure": "a calculated one from the Alexandria database"}, "ground_state": {"method": "r²SCAN", "program": "dft", "energy_above_hull_meV_per_atom": 11, "magnetic_order": "none"}, "notes_on_the_results": {"notes": ["At Ta, Rh1, Rh2 and Rh3, a coarser mesh of k-points may change the gradient by up to a quarter, or by 0.04 × 10²¹ V/m² where it is small.", "Where the asymmetry is near 1, Vzz's sign and axis say little."]}, "run_times": {"this_property": ["r²SCAN single point with electric field gradients, 2 runs (16 atoms): 14 s (378 k-points) and 19 s (780 k-points) on 16 vCPUs (AMD EPYC)."]}}